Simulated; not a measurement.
{"formula": "CsTaSe3", "space_group": "P6_3mc", "property": "Bader charges", "method": {"name": "r²SCAN+rVV10, with Bader's analysis of the density", "program": "our DFT code", "known_error": "In our tests on over 100 crystals, our DFT code's and VASP's mean charges of an element differed by 0.01 e in the median, and by about 0.3 e at most, in perchlorates, where our DFT code's match a calculation with all the electrons."}, "notes": ["A Bader charge is not an oxidation state: in a salt it's usually smaller, and in an alloy it also counts how the atoms share the space.", "Our own script averages the atoms' charges, and gives any maximum of the density on a bond between two like atoms of a non-metal or metalloid to those atoms.", "The values leave out spin–orbit coupling."], "caution": "The crystal's structure or ground state is in some doubt; see the notes after the results.", "structure": {"cell": {"a": 7.535, "c": 6.129}, "sites": [["Cs", "2b", "1/3", "2/3", 0], ["Ta", "2a", 0, 0, 0.2054], ["Se", "6c", 0.1605, 0.8395, 0.4973]], "relaxed_in": "r²SCAN+rVV10", "starting_structure": "a calculated one from the Materials Project"}, "values": {"mean_charges_e": {"Cs": 0.82, "Ta": 1.85, "Se": -0.89}, "mean_basin_volumes_Å3": {"Cs": 36.0, "Ta": 13.3, "Se": 33.8}}, "ground_state": {"method": "r²SCAN+rVV10", "program": "our DFT code", "energy_above_hull_meV_per_atom": 5, "magnetic_order": "none"}, "notes_on_the_results": {"notes": ["The remaining notes are on the crystal's structure and ground state.", "The crystal lies 5 meV per atom above another structure of this formula, one from the Materials Project in space group Pnma.", "In r²SCAN+rVV10, a gap as narrow as this crystal's is often half the real one, or less."]}, "run_times": {"this_property": ["Our DFT code, r²SCAN+rVV10 single point with Bader charges (10 atoms, 150 k-points): 21 s on 4 vCPUs (Intel Xeon)."]}}